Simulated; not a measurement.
{"formula": "BaAl2(CO3)2(OH)4·3H2O", "space_group": "P-1", "property": "band gap under pressure", "method": {"name": "r²SCAN+rVV10, from cells of slightly less and more volume with the shape and atoms relaxed, at 0 K", "program": "dft", "known_error": "In our tests of r²SCAN on nine mostly stiff crystals without moments, the gap's dE/d ln V was on average 1.0 eV from the measured one and its dE/dP 7 meV per GPa, though a soft crystal's error per GPa can be many times that."}, "notes": ["The remaining notes are on the crystal's structure and ground state.", "The gap in r²SCAN+rVV10 is typically 20 to 30% too narrow, by our tests."], "structure": {"cell": {"a": 5.633, "b": 9.577, "c": 10.229, "alpha": 116.02, "beta": 95.12, "gamma": 93.28}, "sites": [["Ba", "2i", 0.2238, 0.1368, 0.6712], ["Al", "1a", 0, 0, 0], ["Al", "1c", 0, 0.5, 0], ["Al", "1d", 0.5, 0, 0], ["Al", "1e", 0.5, 0.5, 0], ["H", "2i", 0.0598, 0.214, 0.4039], ["H", "2i", 0.0959, 0.5196, 0.7039], ["H", "2i", 0.1545, 0.7481, 0.499], ["H", "2i", 0.2003, 0.7848, 0.8046], ["H", "2i", 0.2367, 0.4221, 0.417], ["H", "2i", 0.236, 0.2829, 0.0009], ["H", "2i", 0.2542, 0.7061, 0.9657], ["H", "2i", 0.2959, 0.2143, 0.1708], ["H", "2i", 0.347, 0.5601, 0.6781], ["H", "2i", 0.4301, 0.3284, 0.4457], ["C", "2i", 0.28, 0.9568, 0.2281], ["C", "2i", 0.3107, 0.5982, 0.2779], ["O", "2i", 0.0417, 0.8275, 0.546], ["O", "2i", 0.0716, 0.9624, 0.1672], ["O", "2i", 0.0939, 0.5713, 0.2122], ["O", "2i", 0.1819, 0.5764, 0.6596], ["O", "2i", 0.2223, 0.8619, 0.9073], ["O", "2i", 0.2293, 0.3558, 0.9566], ["O", "2i", 0.2598, 0.6253, 0.9985], ["O", "2i", 0.2741, 0.1492, 0.0646], ["O", "2i", 0.2973, 0.9379, 0.3437], ["O", "2i", 0.3063, 0.3242, 0.3693], ["O", "2i", 0.3496, 0.6493, 0.4161], ["O", "2i", 0.4729, 0.9698, 0.1715], ["O", "2i", 0.493, 0.572, 0.2054]], "relaxed_in": "r²SCAN+rVV10", "starting_structure": "a calculated one from the Materials Project"}, "values": {"gap_slope_with_pressure_meV_per_GPa": 142, "gap_slope_with_log_volume_eV": -6.27, "least_direct_gap_slope_with_log_volume_eV": -6.27, "hydrostatic_bulk_modulus_GPa": 44.2}, "ground_state": {"method": "r²SCAN+rVV10", "program": "dft", "energy_above_hull_meV_per_atom": 0, "band_gap_eV": 6.03, "magnetic_order": "none"}, "notes_on_the_results": {"notes": ["With 2% less and more volume (steps of 0.02 in ln V), and the shape and atoms relaxed, the pressure changes by +0.95 and −0.82 GPa, which is a bulk modulus of 44.2 GPa. Each 1% of volume changes a by 0.11%, b by 0.34% and c by 0.48%, and the angles too.", "The r²SCAN+rVV10 gap changes by +125 meV when squeezed and by −126 meV when stretched, so dE/d ln V is −6.27 eV and dE/dP is 141.9 meV per GPa.", "The gap stays direct, so the least direct gap has nearly the same slope."]}, "run_times": {"this_property": ["r²SCAN+rVV10 relaxation in a fixed cell, 11 runs (56 atoms, 96 k-points): from 41 s (1 step) to 1.9 min (8 steps) on 16 vCPUs (AMD EPYC), summing to 16 min.", "r²SCAN+rVV10 single point with band energies, 3 runs (56 atoms, 24 k-points, bands at 79 k-points): 28 to 29 s each on 16 vCPUs (AMD EPYC), summing to 85 s.", "Together these used 4.7 vCPU-hours."]}}